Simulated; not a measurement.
{"formula": "Ba3Al(BO3)3", "space_group": "R-3", "property": "point defect", "of": {"defect": "Mg on Al's site", "site": ["Al", "3a", 0, 0, 0]}, "method": {"name": "r²SCAN supercell at one k-point, searched from several starting structures in PBEsol, corrected for its size, and set against HSE06's band edges", "program": "VASP 6.6.1, with our DFT code for the band edges and the permittivity, and pydefect 0.10.1 for the correction", "known_error": "Twenty-four acceptors' levels were 0.26 eV from measured ones on average, and mostly too deep, and localised holes were up to 0.8 eV too deep; formation energies were 0.5 eV off for Schottky and Frenkel pairs, nearly all in halides, and a like calculation of neutral oxygen vacancies was 0.8 eV off."}, "notes": ["Charges from +1 to −1 were calculated, in a supercell of 128 atoms whose images lie 12.6 Å apart. There, at one mean-value k-point, away from Γ, VASP relaxed eleven defect structures with PBEsol, and then, with r²SCAN, the best at each charge that the defect held. A relaxation stops, often at its first step in the second functional, once it is predicted to gain under 4 meV more in the first or 8 meV in the second, and that gain is counted. One that runs out of steps may have up to 50 meV left. The size correction (after Kumagai and Oba) uses a static permittivity of 10.1 to 10.5 by axis. Of two sites it is on the one that is lowest at a charge of −1, by 0.57 eV in PBEsol. Its other charges were started only there, and on another site its levels may differ.", "The remaining notes are on the crystal's structure and ground state.", "The gap in r²SCAN is typically 20 to 30% too narrow, by our tests."], "caution": "Some of these results are doubtful; see the notes after them.", "values": {"host_band_gap_eV": 6.34, "stable_charges": [0, -1], "further_charges_may_be_stable": true, "transition_levels": [{"charges": "0/-1", "above_valence_band_eV": 1.23, "below_conduction_band_eV": 5.11, "kind": "hole localised at the defect"}], "formation_energy_with_fermi_level_at_valence_band_top_eV": {"+1": 1.9, "0": 1.1, "-1": 2.33}, "formation_energy_with_fermi_level_in_mid_gap_eV": -0.84, "growth_for_these_energies": {"favours_the_defect": "most", "chemical_potentials_from_elements_at_0_K_eV": {"Mg": -5.26, "Al": -6.75}, "in_equilibrium_with": ["O₂ gas at 1000 K and 1 bar", "solid Ba₃(BO₃)₂ from our own calculations", "solid BaAl₂O₄ from the Materials Project", "solid BaB₂O₄ from our own calculations", "solid Ba₂Mg(BO₃)₂ from the Materials Project"]}, "unpaired_electrons": {"0": 1, "-1": 0}, "capture_of_a_carrier": {"charge_before": 0, "captures": "electron", "zero_phonon_line_eV": 5.11, "relaxation_energy_eV": 1.19, "mean_phonon_energy_meV": 82, "huang_rhys_factor": 14.4, "classical_barrier_to_nonradiative_capture_eV": 3.24, "emission_peak_if_radiative_eV": 3.93, "emission_width_at_300_K_eV": 0.77}}, "structure": {"cell": {"a": 12.593, "c": 9.005}, "sites": [["Ba", "18f", 0.0377, 0.4717, 0.3012], ["Al", "3a", 0, 0, 0], ["Al", "3b", 0, 0, 0.5], ["B", "18f", 0.051, 0.173, 0.2333], ["O", "18f", 0.0153, 0.2562, 0.1935], ["O", "18f", 0.0268, 0.8914, 0.1315], ["O", "18f", 0.044, 0.1422, 0.3821]], "relaxed_in": "r²SCAN", "starting_structure": "a guess, made by putting other elements into another crystal's structure, and relaxing or resizing it with learned potentials"}, "ground_state": {"method": "r²SCAN", "program": "our DFT code", "energy_above_hull_meV_per_atom": 2, "magnetic_order": "none"}, "notes_on_the_results": {"notes": ["Aligned by the mean electrostatic potential, HSE06's valence-band top lies 0.86 eV below r²SCAN's, and its conduction-band bottom 0.23 eV above r²SCAN's, whose gap is 5.25 eV with the supercell's settings. Unless it is said below, a deep level stays put while those edges move, so its depth changes by that edge's shift.", "At the level (0/−1) the hole is localised on a pair of O that were 2.41 Å apart. Its energy is taken from the orbital that it empties, in the distorted cell with that orbital filled, since r²SCAN would spread it out, and moves with the valence-band top from r²SCAN to HSE06. It isn't known whether the defect can turn positive, since no starting structure put a second hole into the first one's distortion.", "At a charge of −1, it has 6 O at 2.14 Å, where Al had 6 O at 1.96 Å. At a charge of 0 the defect has the localised hole. It is shared by two O, which close from 2.41 to 2.26 Å and hold 60% and 27% of its orbital.", "At a charge of +1 it or the atoms near it can rearrange, but the best such structure that was found misses being stable by 0.79 eV where it comes nearest: it has 6 O at 1.96 to 2.21 Å, where Al had 6 O at 1.96 Å, and lies 0.4 Å off the site, and one O atom has moved 1.1 Å off its site, and two O have formed a bond of 1.50 Å.", "These energies put the crystal 2 meV per atom above its competing phases of other formulas, which is within the functional's error, so it is taken as level with them, which narrows the chemical potentials' range or fixes them.", "At a charge of 0 the defect can capture an electron from the conduction-band bottom, which frees 5.11 eV. The atoms then move, by 3.1 amu^½ Å in mass-weighted distance, and give 1.19 eV to phonons, so the emission peaks at 3.93 eV. Of that relaxation, 0.36 eV is the correction for the cell's size, mostly for the ions' polarisation beyond it. The motion and its forces are only those within the cell. By the forces that set off that motion, the phonons' mean energy is 82 meV, and so the Huang–Rhys factor is 14. That makes the band 0.74 eV wide at half its height in the cold, and 0.77 eV at 300 K. The two states' parabolas cross 3.2 eV up, which is the classical barrier to capture without light. Any error in HSE06's gap passes into these energies. Stiff modes rule the phonons' mean energy, so the Huang–Rhys factor is a lower bound. The electron is taken from its band's edge, though by this method it first traps itself in this crystal, by 0.78 eV, which would lower the zero-phonon line by as much. In our tests in GaN, this method's emission peaks were 0.15 to 0.9 eV too low.", "By this method a hole also traps itself in the perfect crystal, by 0.76 eV, so no more than the rest of its depth binds it to the defect.", "O₂ is taken as no richer than at 1000 K and 1 bar, and all else is at 0 K. With the Fermi level less than 4.01 eV below the conduction-band bottom its energy is below zero, so it would form until it had pushed the Fermi level back.", "Only the nearest neighbours are listed, so longer bonds may be left out. HSE06 often makes so wide a gap too narrow, by a few tenths of an eV or, in the widest, by over 2 eV, so levels may lie further from one edge or both than is given, and one just inside the true gap may be missed. The edges' error also passes into the formation energies of charged states, and of those with a shallow or localised carrier."]}, "run_times": {"this_property": ["Our DFT code, r²SCAN single point (32 atoms, 3×3×3 k-mesh): 16 s on 4 vCPUs (AMD EPYC).", "Our DFT code, HSE06 single point with band energies (32 atoms, 3×3×3 k-mesh, bands at 1 k-point): 84 s on 16 vCPUs (AMD EPYC).", "Our DFT code, r²SCAN single point with band energies (32 atoms, 54 k-points, bands at 4 k-points): 10 s on 16 vCPUs (AMD EPYC).", "Our DFT code, r²SCAN DFPT Γ-point phonons, permittivity and Born charges with their ground state (32 atoms, 3×3×3 k-mesh, further k-points of its own for the field's response): 43 s on 16 vCPUs (AMD EPYC).", "pydefect, finite-size charge corrections, 14 runs: 2 to 3 s each on 4 vCPUs, summing to 29 s.", "Its runs, timed or not, include those on the perfect crystal, and any on an element, but not those behind its hull of competing phases."]}}